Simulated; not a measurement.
{"series": "The hops that limit the travel of guests with a vacancy of Si in 4H-SiC, at the charge -1", "what_changes": "the guest", "about": "These values are gathered from the members' own records, and the series may have further members that aren't given here. A pair of members is compared in the methods that have both. The methods disagree on it if two put it in opposite orders, each by more than any stated margin, and it's otherwise too close to tell if one is within that margin. Signs are counted likewise. A percentage is null where the mean size is within the margin. Agreement between methods doesn't show that they're right.", "quantities": [{"quantity": "the migration volume, in Å³", "methods_and_checks": ["Plane-wave PAW DFT, from supercells' stresses, with each method on its own lattice. This kind missed its check against measurements. The main methods missed five measured migration volumes, all small, by 93% of their mean size on average. Only one was in a host with a gap, germanium, where r²SCAN has the right sign but over twice the size. No saddle's anisotropy was checked. A migration volume can depend on the supercell's size, mostly in oxides and Ge. In r²SCAN a larger supercell changed 13 of 77 migration volumes by over 10% and 0.5 Å³, with a median of 19% among those. Ten of them were among the 32 in oxides, and two among the five in Ge."], "members": [{"member": "Al on a site of Si paired with a vacancy of Si", "note": "The atom that moves most is Si.", "r²SCAN": 10.7, "HSE06": 10.9, "PBEsol": 10.2}, {"member": "Ga on a site of Si paired with a vacancy of Si", "note": "The atom that moves most is Si.", "r²SCAN": 10.8, "HSE06": 11.0, "PBEsol": 10.2}], "agreement": {"margin": 0.7, "all methods": {"on_each_member's_sign": {"agree": 2, "disagree": 0}, "on_each_pair's_order": {"agree": 0, "disagree": 0, "too_close_to_tell": 1}}, "HSE06 against r²SCAN": {"on_each_member's_sign": {"agree": 2, "disagree": 0}, "on_each_pair's_order": {"agree": 0, "disagree": 0, "too_close_to_tell": 1}, "mean_difference": 0.2, "mean_absolute_difference_as_percent_of_the_mean_size": 1.9, "mean_absolute_difference_in_changes_between_members_as_percent_of_their_mean_size": null}, "PBEsol against r²SCAN": {"on_each_member's_sign": {"agree": 2, "disagree": 0}, "on_each_pair's_order": {"agree": 0, "disagree": 0, "too_close_to_tell": 1}, "mean_difference": -0.55, "mean_absolute_difference_as_percent_of_the_mean_size": 5.1, "mean_absolute_difference_in_changes_between_members_as_percent_of_their_mean_size": null}}}]}